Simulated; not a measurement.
{"material": "amorphous Sc₀.₈Al₀.₂O₁.₅ on GaN", "family": "amorphous insulators on GaN and silicon carbide", "design": {"channel": "GaN", "host": "Sc", "guest": "Al", "share": 0.2, "nitrogen": 0}, "what": "one periodic stack of amorphous Sc₀.₈Al₀.₂O₁.₅ and GaN(0001), with two interfaces", "formula": "Al9Ga120Sc37H18N120O78", "method": "Quenched from the melt with the learned potential PET-MAD, and partly relaxed in r²SCAN with the channel's inner planes held. The barriers use this stack's line-up, HSE06 edges for the channel, and dielectric-dependent PBE0 edges for the vibrating glass. The channel is two mirrored halves, whose backs are capped with hydrogen and face each other across a gap.", "check_against_measurements": {"summary": "Barriers for holes were compared with 18 photoemission values from three groups, mostly of simple oxides on GaN. A change of insulator within one group's values was 0.63 eV off, against 1.03 eV for predicting no change, but among the metal oxides alone it was hardly better than predicting no change. Barriers for electrons failed the same check (1.6 eV off, no better than no change), and oxynitrides, the interface's own dipole and the other properties are unchecked.", "properties": {"barrier for holes": {"bar": "missed, with an error in a change of 0.63 eV, where 0.5 was allowed and predicting no change gives 1.03", "least_change_taken_as_resolved": "0.65 eV"}}, "failed": {"barrier for electrons": "an error in a change of 1.63 eV, against a bar of 0.50 and 1.60 for predicting no change"}}, "caveats": ["The hybrid's gaps of these glasses can miss those of real films by about 2 eV either way. Silica's is 9.9 eV against a measured 8.9 (Afanas'ev and Stesmans, 2000), and MgO's barriers on GaN are 2.3 eV for holes and 0.1 for electrons, against a measured 1.2 and 2.8 (Supardan and colleagues, 2019)."], "caution": "Some of these results are doubtful; see the notes after them.", "quench_ps": 13.8, "barriers_ev": {"electrons": 1.855, "holes": 1.028}, "r2scan_gap_at_one_k_point_ev": 2.276, "largest_force_left_ev_angstrom": 0.028, "structure_from_learned_potential": {"lattice_angstrom": [[9.567, 5.524, 0.0], [-9.567, 5.524, 0.0], [0.0, 0.0, 45.887]], "sites_fractional": [["Ga", 0.0049, 0.5028, 0.6122], ["Ga", 0.1693, 0.8352, 0.6117], ["Ga", 0.0043, 0.0012, 0.6124], ["Ga", 0.1701, 0.3354, 0.6099], ["Ga", 0.3364, 0.6684, 0.6145], ["Ga", 0.3365, 0.1689, 0.6114], ["Ga", 0.5044, 0.5048, 0.6106], ["Ga", 0.67, 0.8353, 0.6138], ["Ga", 0.5028, 0.0013, 0.604], ["Ga", 0.6706, 0.3388, 0.611], ["Ga", 0.8366, 0.6703, 0.6102], ["Ga", 0.8378, 0.168, 0.6118], ["N", 0.1719, 0.6694, 0.5983], ["N", 0.3355, 0.0018, 0.5973], ["N", 0.1697, 0.1682, 0.5971], ["N", 0.3368, 0.5045, 0.5975], ["N", 0.5009, 0.8331, 0.5979], ["N", 0.5024, 0.3351, 0.5973], ["N", 0.6701, 0.6709, 0.5972], ["N", 0.8357, 0.0005, 0.5983], ["N", 0.6704, 0.1696, 0.5976], ["N", 0.8394, 0.5032, 0.597], ["N", 0.0042, 0.8366, 0.5971], ["N", 0.0027, 0.3361, 0.5973], ["Ga", 0.1676, 0.6667, 0.5556], ["Ga", 0.3317, 0.0001, 0.5541], ["Ga", 0.1665, 0.1665, 0.5548], ["Ga", 0.3339, 0.5009, 0.555], ["Ga", 0.4999, 0.8307, 0.5547], ["Ga", 0.5002, 0.3337, 0.5549], ["Ga", 0.6672, 0.6674, 0.5549], ["Ga", 0.8336, 0.9994, 0.5556], ["Ga", 0.669, 0.1689, 0.5542], ["Ga", 0.8348, 0.5009, 0.5548], ["Ga", 0.0003, 0.834, 0.5549], ["Ga", 0.0005, 0.3342, 0.5549], ["N", 0.0, 0.5, 0.5409], ["N", 0.1667, 0.8333, 0.5409], ["N", 0.0, 0.0, 0.5409], ["N", 0.1667, 0.3333, 0.5409], ["N", 0.3333, 0.6667, 0.5409], ["N", 0.3333, 0.1667, 0.5409], ["N", 0.5, 0.5, 0.5409], ["N", 0.6667, 0.8333, 0.5409], ["N", 0.5, 0.0, 0.5409], ["N", 0.6667, 0.3333, 0.5409], ["N", 0.8333, 0.6667, 0.5409], ["N", 0.8333, 0.1667, 0.5409], ["Ga", 0.0, 0.5, 0.4983], ["Ga", 0.1667, 0.8333, 0.4983], ["Ga", 0.0, 0.0, 0.4983], ["Ga", 0.1667, 0.3333, 0.4983], ["Ga", 0.3333, 0.6667, 0.4983], ["Ga", 0.3333, 0.1667, 0.4983], ["Ga", 0.5, 0.5, 0.4983], ["Ga", 0.6667, 0.8333, 0.4983], ["Ga", 0.5, 0.0, 0.4983], ["Ga", 0.6667, 0.3333, 0.4983], ["Ga", 0.8333, 0.6667, 0.4983], ["Ga", 0.8333, 0.1667, 0.4983], ["N", 0.1667, 0.6667, 0.4843], ["N", 0.3333, 1.0, 0.4843], ["N", 0.1667, 0.1667, 0.4843], ["N", 0.3333, 0.5, 0.4843], ["N", 0.5, 0.8333, 0.4843], ["N", 0.5, 0.3333, 0.4843], ["N", 0.6667, 0.6667, 0.4843], ["N", 0.8333, 1.0, 0.4843], ["N", 0.6667, 0.1667, 0.4843], ["N", 0.8333, 0.5, 0.4843], ["N", 0.0, 0.8333, 0.4843], ["N", 1.0, 0.3333, 0.4843], ["Ga", 0.1667, 0.6667, 0.4417], ["Ga", 0.3333, 1.0, 0.4417], ["Ga", 0.1667, 0.1667, 0.4417], ["Ga", 0.3333, 0.5, 0.4417], ["Ga", 0.5, 0.8333, 0.4417], ["Ga", 0.5, 0.3333, 0.4417], ["Ga", 0.6667, 0.6667, 0.4417], ["Ga", 0.8333, 1.0, 0.4417], ["Ga", 0.6667, 0.1667, 0.4417], ["Ga", 0.8333, 0.5, 0.4417], ["Ga", 0.0, 0.8333, 0.4417], ["Ga", 1.0, 0.3333, 0.4417], ["N", 0.0, 0.5, 0.4277], ["N", 0.1667, 0.8333, 0.4277], ["N", 0.0, 0.0, 0.4277], ["N", 0.1667, 0.3333, 0.4277], ["N", 0.3333, 0.6667, 0.4277], ["N", 0.3333, 0.1667, 0.4277], ["N", 0.5, 0.5, 0.4277], ["N", 0.6667, 0.8333, 0.4277], ["N", 0.5, 0.0, 0.4277], ["N", 0.6667, 0.3333, 0.4277], ["N", 0.8333, 0.6667, 0.4277], ["N", 0.8333, 0.1667, 0.4277], ["Ga", 0.0, 0.5, 0.3851], ["Ga", 0.1667, 0.8333, 0.3851], ["Ga", 0.0, 0.0, 0.3851], ["Ga", 0.1667, 0.3333, 0.3851], ["Ga", 0.3333, 0.6667, 0.3851], ["Ga", 0.3333, 0.1667, 0.3851], ["Ga", 0.5, 0.5, 0.3851], ["Ga", 0.6667, 0.8333, 0.3851], ["Ga", 0.5, 0.0, 0.3851], ["Ga", 0.6667, 0.3333, 0.3851], ["Ga", 0.8333, 0.6667, 0.3851], ["Ga", 0.8333, 0.1667, 0.3851], ["N", 0.1667, 0.6667, 0.3711], ["N", 0.3333, 1.0, 0.3711], ["N", 0.1667, 0.1667, 0.3711], ["N", 0.3333, 0.5, 0.3711], ["N", 0.5, 0.8333, 0.3711], ["N", 0.5, 0.3333, 0.3711], ["N", 0.6667, 0.6667, 0.3711], ["N", 0.8333, 1.0, 0.3711], ["N", 0.6667, 0.1667, 0.3711], ["N", 0.8333, 0.5, 0.3711], ["N", 0.0, 0.8333, 0.3711], ["N", 1.0, 0.3333, 0.3711], ["H", 0.3333, 1.0, 0.3489], ["H", 0.1667, 0.1667, 0.3489], ["H", 0.3333, 0.5, 0.3489], ["H", 0.5, 0.8333, 0.3489], ["H", 0.6667, 0.6667, 0.3489], ["H", 0.6667, 0.1667, 0.3489], ["H", 0.8333, 0.5, 0.3489], ["H", 0.0, 0.8333, 0.3489], ["H", 1.0, 0.3333, 0.3489], ["Ga", 0.9997, 0.5018, 0.9999], ["Ga", 0.1674, 0.834, 0.9999], ["Ga", 0.001, 0.0036, 0.0005], ["Ga", 0.1629, 0.3351, 0.9984], ["Ga", 0.3324, 0.666, 0.0016], ["Ga", 0.3329, 0.17, 0.0002], ["Ga", 0.5005, 0.5005, 0.0003], ["Ga", 0.6709, 0.8339, 0.0021], ["Ga", 0.4995, 0.0007, 0.0002], ["Ga", 0.6621, 0.332, 0.999], ["Ga", 0.836, 0.6677, 0.9997], ["Ga", 0.8314, 0.1702, 0.0001], ["N", 0.1663, 0.6688, 0.0144], ["N", 0.3324, 0.0016, 0.0135], ["N", 0.1662, 0.1703, 0.0137], ["N", 0.332, 0.499, 0.0138], ["N", 0.5013, 0.8339, 0.0141], ["N", 0.4981, 0.334, 0.0145], ["N", 0.6684, 0.6657, 0.0143], ["N", 0.8347, 0.0044, 0.0142], ["N", 0.6646, 0.1663, 0.0142], ["N", 0.8316, 0.4991, 0.0132], ["N", 0.0018, 0.8356, 0.0137], ["N", 0.9986, 0.3348, 0.0139], ["Ga", 0.1663, 0.6669, 0.0568], ["Ga", 0.3333, 0.0003, 0.0564], ["Ga", 0.1669, 0.1676, 0.0563], ["Ga", 0.333, 0.4992, 0.0564], ["Ga", 0.5003, 0.8338, 0.0568], ["Ga", 0.5001, 0.3333, 0.0566], ["Ga", 0.667, 0.666, 0.0568], ["Ga", 0.8339, 0.0012, 0.0568], ["Ga", 0.6666, 0.1668, 0.0565], ["Ga", 0.8329, 0.4995, 0.056], ["Ga", 0.0003, 0.8335, 0.0564], ["Ga", 0.0002, 0.3335, 0.0564], ["N", 0.0, 0.5, 0.0705], ["N", 0.1667, 0.8333, 0.0705], ["N", 0.0, 0.0, 0.0705], ["N", 0.1667, 0.3333, 0.0705], ["N", 0.3333, 0.6667, 0.0705], ["N", 0.3333, 0.1667, 0.0705], ["N", 0.5, 0.5, 0.0705], ["N", 0.6667, 0.8333, 0.0705], ["N", 0.5, 0.0, 0.0705], ["N", 0.6667, 0.3333, 0.0705], ["N", 0.8333, 0.6667, 0.0705], ["N", 0.8333, 0.1667, 0.0705], ["Ga", 0.0, 0.5, 0.1132], ["Ga", 0.1667, 0.8333, 0.1132], ["Ga", 0.0, 0.0, 0.1132], ["Ga", 0.1667, 0.3333, 0.1132], ["Ga", 0.3333, 0.6667, 0.1132], ["Ga", 0.3333, 0.1667, 0.1132], ["Ga", 0.5, 0.5, 0.1132], ["Ga", 0.6667, 0.8333, 0.1132], ["Ga", 0.5, 0.0, 0.1132], ["Ga", 0.6667, 0.3333, 0.1132], ["Ga", 0.8333, 0.6667, 0.1132], ["Ga", 0.8333, 0.1667, 0.1132], ["N", 0.1667, 0.6667, 0.1272], ["N", 0.3333, 1.0, 0.1272], ["N", 0.1667, 0.1667, 0.1272], ["N", 0.3333, 0.5, 0.1272], ["N", 0.5, 0.8333, 0.1272], ["N", 0.5, 0.3333, 0.1272], ["N", 0.6667, 0.6667, 0.1272], ["N", 0.8333, 1.0, 0.1272], ["N", 0.6667, 0.1667, 0.1272], ["N", 0.8333, 0.5, 0.1272], ["N", 0.0, 0.8333, 0.1272], ["N", 1.0, 0.3333, 0.1272], ["Ga", 0.1667, 0.6667, 0.1698], ["Ga", 0.3333, 1.0, 0.1698], ["Ga", 0.1667, 0.1667, 0.1698], ["Ga", 0.3333, 0.5, 0.1698], ["Ga", 0.5, 0.8333, 0.1698], ["Ga", 0.5, 0.3333, 0.1698], ["Ga", 0.6667, 0.6667, 0.1698], ["Ga", 0.8333, 1.0, 0.1698], ["Ga", 0.6667, 0.1667, 0.1698], ["Ga", 0.8333, 0.5, 0.1698], ["Ga", 0.0, 0.8333, 0.1698], ["Ga", 1.0, 0.3333, 0.1698], ["N", 0.0, 0.5, 0.1837], ["N", 0.1667, 0.8333, 0.1837], ["N", 0.0, 0.0, 0.1837], ["N", 0.1667, 0.3333, 0.1837], ["N", 0.3333, 0.6667, 0.1837], ["N", 0.3333, 0.1667, 0.1837], ["N", 0.5, 0.5, 0.1837], ["N", 0.6667, 0.8333, 0.1837], ["N", 0.5, 0.0, 0.1837], ["N", 0.6667, 0.3333, 0.1837], ["N", 0.8333, 0.6667, 0.1837], ["N", 0.8333, 0.1667, 0.1837], ["Ga", 0.0, 0.5, 0.2264], ["Ga", 0.1667, 0.8333, 0.2264], ["Ga", 0.0, 0.0, 0.2264], ["Ga", 0.1667, 0.3333, 0.2264], ["Ga", 0.3333, 0.6667, 0.2264], ["Ga", 0.3333, 0.1667, 0.2264], ["Ga", 0.5, 0.5, 0.2264], ["Ga", 0.6667, 0.8333, 0.2264], ["Ga", 0.5, 0.0, 0.2264], ["Ga", 0.6667, 0.3333, 0.2264], ["Ga", 0.8333, 0.6667, 0.2264], ["Ga", 0.8333, 0.1667, 0.2264], ["N", 0.1667, 0.6667, 0.2403], ["N", 0.3333, 1.0, 0.2403], ["N", 0.1667, 0.1667, 0.2403], ["N", 0.3333, 0.5, 0.2403], ["N", 0.5, 0.8333, 0.2403], ["N", 0.5, 0.3333, 0.2403], ["N", 0.6667, 0.6667, 0.2403], ["N", 0.8333, 1.0, 0.2403], ["N", 0.6667, 0.1667, 0.2403], ["N", 0.8333, 0.5, 0.2403], ["N", 0.0, 0.8333, 0.2403], ["N", 1.0, 0.3333, 0.2403], ["H", 0.3333, 1.0, 0.2626], ["H", 0.1667, 0.1667, 0.2626], ["H", 0.3333, 0.5, 0.2626], ["H", 0.5, 0.8333, 0.2626], ["H", 0.6667, 0.6667, 0.2626], ["H", 0.6667, 0.1667, 0.2626], ["H", 0.8333, 0.5, 0.2626], ["H", 0.0, 0.8333, 0.2626], ["H", 1.0, 0.3333, 0.2626], ["O", 0.841, 0.5086, 0.6972], ["O", 0.3305, 0.141, 0.8514], ["O", 0.3526, 0.4911, 0.7006], ["Al", 0.0252, 0.6971, 0.8401], ["O", 0.1302, 0.2241, 0.8087], ["Sc", 0.1437, 0.04, 0.8156], ["O", 0.5407, 0.6807, 0.9117], ["O", 0.6914, 0.3571, 0.6504], ["O", 0.0323, 0.823, 0.7025], ["O", 0.4077, 0.4281, 0.8213], ["Sc", 0.1806, 0.4845, 0.6756], ["O", 0.3792, 0.795, 0.9036], ["O", 0.8254, 0.3595, 0.9113], ["O", 0.8307, 0.1791, 0.959], ["O", 0.6504, 0.639, 0.706], ["Sc", 0.8453, 0.827, 0.7197], ["O", 0.0321, 0.5341, 0.7452], ["O", 0.1781, 0.3377, 0.6507], ["O", 0.1605, 0.339, 0.9579], ["O", 0.8485, 0.6832, 0.9593], ["O", 0.3748, 0.3003, 0.7467], ["O", 0.2891, 0.0498, 0.7208], ["O", 0.8397, 0.665, 0.6505], ["Sc", 0.5171, 0.2037, 0.7274], ["O", 0.6797, 0.8315, 0.9616], ["O", 0.4958, 0.5614, 0.7589], ["O", 0.6419, 0.8243, 0.6524], ["Sc", 0.6628, 0.9322, 0.8289], ["Sc", 0.3465, 0.3279, 0.6723], ["Sc", 0.816, 0.7406, 0.7925], ["Sc", 0.717, 0.7656, 0.8777], ["Sc", 0.1776, 0.0016, 0.6775], ["O", 0.5304, 0.8177, 0.7179], ["Sc", 0.1363, 0.8803, 0.7468], ["O", 0.4878, 0.0961, 0.9056], ["Al", 0.4084, 0.6606, 0.8865], ["O", 0.8904, 0.7163, 0.7518], ["O", 0.6544, 0.9879, 0.9156], ["Sc", 0.9233, 0.0499, 0.769], ["Sc", 0.1812, 0.6632, 0.9377], ["O", 0.1452, 0.638, 0.8311], ["Sc", 0.7198, 0.2104, 0.7793], ["O", 0.4872, 0.9872, 0.9595], ["O", 0.655, 0.1778, 0.7004], ["Sc", 0.54, 0.7572, 0.7593], ["Sc", 0.3397, 0.0247, 0.9375], ["Sc", 0.0003, 0.8549, 0.9373], ["Al", 0.5208, 0.9656, 0.891], ["Sc", 0.4397, 0.6242, 0.8228], ["O", 0.023, 0.0127, 0.6522], ["Sc", 0.5166, 0.6996, 0.6811], ["O", 0.9532, 0.937, 0.8003], ["O", 0.0432, 0.002, 0.7432], ["O", 0.558, 0.1407, 0.8062], ["Al", 0.1846, 0.0159, 0.8733], ["O", 0.3226, 0.1699, 0.9592], ["O", 0.1734, 0.1805, 0.6959], ["Al", 0.9855, 0.2537, 0.8146], ["O", 0.0209, 0.5115, 0.6535], ["O", 0.9947, 0.2873, 0.8526], ["O", 0.82, 0.1031, 0.8057], ["Al", 0.9547, 0.127, 0.8724], ["O", 0.6761, 0.3549, 0.8602], ["O", 0.1741, 0.9586, 0.9089], ["Al", 0.2049, 0.1643, 0.7334], ["O", 0.9909, 0.999, 0.9602], ["O", 0.0271, 0.5128, 0.9601], ["O", 0.1265, 0.2603, 0.7525], ["Al", 0.7908, 0.4682, 0.886], ["Sc", 0.8198, 0.3215, 0.6759], ["Sc", 0.8528, 0.5273, 0.7405], ["O", 0.5137, 0.3623, 0.7007], ["O", 0.2332, 0.7882, 0.7676], ["Sc", 0.3072, 0.3804, 0.7817], ["O", 0.3349, 0.6535, 0.6549], ["Sc", 0.1324, 0.5968, 0.7872], ["O", 0.1699, 0.8344, 0.9579], ["O", 0.9159, 0.6551, 0.8102], ["O", 0.8393, 0.997, 0.7029], ["Sc", 0.6738, 0.6325, 0.9356], ["O", 0.8413, 0.85, 0.9134], ["O", 0.7521, 0.8639, 0.757], ["O", 0.2836, 0.548, 0.7896], ["O", 0.0034, 0.3332, 0.6982], ["O", 0.8122, 0.9652, 0.861], ["O", 0.3486, 0.3497, 0.8984], ["Sc", 0.534, 0.1801, 0.8478], ["O", 0.251, 0.0211, 0.7839], ["Sc", 0.9816, 0.1418, 0.6765], ["O", 0.6352, 0.3048, 0.9603], ["Sc", 0.2957, 0.3198, 0.8578], ["O", 0.9611, 0.5832, 0.8711], ["Sc", 0.0922, 0.497, 0.8647], ["O", 0.3322, 0.16, 0.6515], ["O", 0.4985, 0.8382, 0.7971], ["Sc", 0.3291, 0.3414, 0.9397], ["Sc", 0.6791, 0.0269, 0.7189], ["O", 0.5085, 0.5005, 0.6509], ["O", 0.9728, 0.3705, 0.7904], ["O", 0.1652, 0.8408, 0.6518], ["O", 0.1055, 0.8789, 0.8477], ["Al", 0.4783, 0.474, 0.7254], ["Sc", 0.9987, 0.6775, 0.672], ["O", 0.6566, 0.7332, 0.8159], ["Sc", 0.5153, 0.8207, 0.942], ["O", 0.6914, 0.3456, 0.7537], ["Sc", 0.0092, 0.3415, 0.7426], ["O", 0.2982, 0.5289, 0.8614], ["O", 0.9569, 0.1725, 0.9089], ["Sc", 0.6723, 0.1971, 0.9335], ["O", 0.1068, 0.1195, 0.8655], ["O", 0.537, 0.7576, 0.8597], ["O", 0.7277, 0.5852, 0.897], ["O", 0.3359, 0.6778, 0.9612], ["O", 0.8506, 0.1841, 0.6514], ["O", 0.8298, 0.1603, 0.7487], ["Sc", 0.675, 0.5094, 0.6741], ["O", 0.5028, 0.4967, 0.9598], ["Sc", 0.997, 0.349, 0.9326], ["Sc", 0.8373, 0.0132, 0.9358], ["Sc", 0.4071, 0.962, 0.7845], ["O", 0.1407, 0.5164, 0.9077], ["O", 0.5647, 0.0131, 0.8553], ["O", 0.5475, 0.0565, 0.7521]]}, "structure_after_r2scan": {"lattice_angstrom": [[9.567, 5.524, 0.0], [-9.567, 5.524, 0.0], [0.0, 0.0, 45.887]], "sites_fractional": [["Ga", 0.002, 0.5007, 0.6127], ["Ga", 0.1659, 0.8325, 0.6126], ["Ga", 0.0011, 0.9993, 0.613], ["Ga", 0.1672, 0.3327, 0.6104], ["Ga", 0.3333, 0.6653, 0.6145], ["Ga", 0.3333, 0.166, 0.612], ["Ga", 0.5011, 0.5017, 0.6109], ["Ga", 0.667, 0.8323, 0.6141], ["Ga", 0.5008, 0.9992, 0.6047], ["Ga", 0.6682, 0.3363, 0.6112], ["Ga", 0.8339, 0.6677, 0.6105], ["Ga", 0.8352, 0.166, 0.6122], ["N", 0.1692, 0.6677, 0.5986], ["N", 0.3329, 0.9992, 0.5978], ["N", 0.1671, 0.1658, 0.5974], ["N", 0.3341, 0.5018, 0.5976], ["N", 0.4984, 0.8307, 0.5981], ["N", 0.4997, 0.3323, 0.5975], ["N", 0.6674, 0.6679, 0.5974], ["N", 0.8331, 0.9985, 0.5986], ["N", 0.6683, 0.1675, 0.5977], ["N", 0.837, 0.501, 0.5972], ["N", 0.0017, 0.8347, 0.5975], ["N", 0.0004, 0.3343, 0.5977], ["Ga", 0.1672, 0.6666, 0.5558], ["Ga", 0.3313, 0.9998, 0.5545], ["Ga", 0.1662, 0.1663, 0.5551], ["Ga", 0.3335, 0.5005, 0.5552], ["Ga", 0.4996, 0.8305, 0.5549], ["Ga", 0.4998, 0.3333, 0.5551], ["Ga", 0.6669, 0.667, 0.5551], ["Ga", 0.8334, 0.9993, 0.5558], ["Ga", 0.6688, 0.1686, 0.5544], ["Ga", 0.8347, 0.5007, 0.555], ["Ga", 0.0001, 0.8339, 0.5552], ["Ga", 0.0003, 0.3341, 0.5552], ["N", 0.0, 0.5, 0.5409], ["N", 0.1667, 0.8333, 0.5409], ["N", 0.0, 0.0, 0.5409], ["N", 0.1667, 0.3333, 0.5409], ["N", 0.3333, 0.6667, 0.5409], ["N", 0.3333, 0.1667, 0.5409], ["N", 0.5, 0.5, 0.5409], ["N", 0.6667, 0.8333, 0.5409], ["N", 0.5, 0.0, 0.5409], ["N", 0.6667, 0.3333, 0.5409], ["N", 0.8333, 0.6667, 0.5409], ["N", 0.8333, 0.1667, 0.5409], ["Ga", 0.0, 0.5, 0.4983], ["Ga", 0.1667, 0.8333, 0.4983], ["Ga", 0.0, 0.0, 0.4983], ["Ga", 0.1667, 0.3333, 0.4983], ["Ga", 0.3333, 0.6667, 0.4983], ["Ga", 0.3333, 0.1667, 0.4983], ["Ga", 0.5, 0.5, 0.4983], ["Ga", 0.6667, 0.8333, 0.4983], ["Ga", 0.5, 0.0, 0.4983], ["Ga", 0.6667, 0.3333, 0.4983], ["Ga", 0.8333, 0.6667, 0.4983], ["Ga", 0.8333, 0.1667, 0.4983], ["N", 0.1667, 0.6667, 0.4843], ["N", 0.3333, 1.0, 0.4843], ["N", 0.1667, 0.1667, 0.4843], ["N", 0.3333, 0.5, 0.4843], ["N", 0.5, 0.8333, 0.4843], ["N", 0.5, 0.3333, 0.4843], ["N", 0.6667, 0.6667, 0.4843], ["N", 0.8333, 1.0, 0.4843], ["N", 0.6667, 0.1667, 0.4843], ["N", 0.8333, 0.5, 0.4843], ["N", 0.0, 0.8333, 0.4843], ["N", 1.0, 0.3333, 0.4843], ["Ga", 0.1667, 0.6667, 0.4417], ["Ga", 0.3333, 1.0, 0.4417], ["Ga", 0.1667, 0.1667, 0.4417], ["Ga", 0.3333, 0.5, 0.4417], ["Ga", 0.5, 0.8333, 0.4417], ["Ga", 0.5, 0.3333, 0.4417], ["Ga", 0.6667, 0.6667, 0.4417], ["Ga", 0.8333, 1.0, 0.4417], ["Ga", 0.6667, 0.1667, 0.4417], ["Ga", 0.8333, 0.5, 0.4417], ["Ga", 0.0, 0.8333, 0.4417], ["Ga", 1.0, 0.3333, 0.4417], ["N", 0.0, 0.5, 0.4277], ["N", 0.1667, 0.8333, 0.4277], ["N", 0.0, 0.0, 0.4277], ["N", 0.1667, 0.3333, 0.4277], ["N", 0.3333, 0.6667, 0.4277], ["N", 0.3333, 0.1667, 0.4277], ["N", 0.5, 0.5, 0.4277], ["N", 0.6667, 0.8333, 0.4277], ["N", 0.5, 0.0, 0.4277], ["N", 0.6667, 0.3333, 0.4277], ["N", 0.8333, 0.6667, 0.4277], ["N", 0.8333, 0.1667, 0.4277], ["Ga", 0.0, 0.5, 0.3851], ["Ga", 0.1667, 0.8333, 0.3851], ["Ga", 0.0, 0.0, 0.3851], ["Ga", 0.1667, 0.3333, 0.3851], ["Ga", 0.3333, 0.6667, 0.3851], ["Ga", 0.3333, 0.1667, 0.3851], ["Ga", 0.5, 0.5, 0.3851], ["Ga", 0.6667, 0.8333, 0.3851], ["Ga", 0.5, 0.0, 0.3851], ["Ga", 0.6667, 0.3333, 0.3851], ["Ga", 0.8333, 0.6667, 0.3851], ["Ga", 0.8333, 0.1667, 0.3851], ["N", 0.1667, 0.6667, 0.3711], ["N", 0.3333, 1.0, 0.3711], ["N", 0.1667, 0.1667, 0.3711], ["N", 0.3333, 0.5, 0.3711], ["N", 0.5, 0.8333, 0.3711], ["N", 0.5, 0.3333, 0.3711], ["N", 0.6667, 0.6667, 0.3711], ["N", 0.8333, 1.0, 0.3711], ["N", 0.6667, 0.1667, 0.3711], ["N", 0.8333, 0.5, 0.3711], ["N", 0.0, 0.8333, 0.3711], ["N", 1.0, 0.3333, 0.3711], ["H", 0.3333, 1.0, 0.3489], ["H", 0.1667, 0.1667, 0.3489], ["H", 0.3333, 0.5, 0.3489], ["H", 0.5, 0.8333, 0.3489], ["H", 0.6667, 0.6667, 0.3489], ["H", 0.6667, 0.1667, 0.3489], ["H", 0.8333, 0.5, 0.3489], ["H", 0.0, 0.8333, 0.3489], ["H", 1.0, 0.3333, 0.3489], ["Ga", 0.9994, 0.5005, 0.9996], ["Ga", 0.1662, 0.8336, 0.9996], ["Ga", 0.0001, 0.0021, 0.9999], ["Ga", 0.1639, 0.3342, 0.9986], ["Ga", 0.3317, 0.6651, 0.0023], ["Ga", 0.3331, 0.1685, 0.9992], ["Ga", 0.4998, 0.4987, 0.9999], ["Ga", 0.6698, 0.8328, 0.002], ["Ga", 0.4994, 0.0009, 0.0], ["Ga", 0.6622, 0.3304, 0.998], ["Ga", 0.8349, 0.6667, 0.9991], ["Ga", 0.8312, 0.1692, 0.9996], ["N", 0.1651, 0.668, 0.0143], ["N", 0.3319, 0.0008, 0.0133], ["N", 0.1665, 0.1686, 0.0133], ["N", 0.3322, 0.4981, 0.0139], ["N", 0.5011, 0.834, 0.0142], ["N", 0.4985, 0.3324, 0.014], ["N", 0.6675, 0.6646, 0.0141], ["N", 0.8345, 0.0035, 0.014], ["N", 0.6652, 0.1659, 0.014], ["N", 0.8313, 0.4982, 0.0128], ["N", 0.0008, 0.8347, 0.0136], ["N", 0.9989, 0.3338, 0.0136], ["Ga", 0.1659, 0.6669, 0.0567], ["Ga", 0.3331, 0.0003, 0.0562], ["Ga", 0.167, 0.1673, 0.056], ["Ga", 0.3331, 0.499, 0.0564], ["Ga", 0.5004, 0.834, 0.0567], ["Ga", 0.5001, 0.333, 0.0562], ["Ga", 0.6668, 0.6658, 0.0565], ["Ga", 0.834, 0.0013, 0.0565], ["Ga", 0.6667, 0.1669, 0.0563], ["Ga", 0.8326, 0.4994, 0.0557], ["Ga", 0.0001, 0.8334, 0.0562], ["Ga", 0.0001, 0.3334, 0.0562], ["N", 0.0, 0.5, 0.0705], ["N", 0.1667, 0.8333, 0.0705], ["N", 0.0, 0.0, 0.0705], ["N", 0.1667, 0.3333, 0.0705], ["N", 0.3333, 0.6667, 0.0705], ["N", 0.3333, 0.1667, 0.0705], ["N", 0.5, 0.5, 0.0705], ["N", 0.6667, 0.8333, 0.0705], ["N", 0.5, 0.0, 0.0705], ["N", 0.6667, 0.3333, 0.0705], ["N", 0.8333, 0.6667, 0.0705], ["N", 0.8333, 0.1667, 0.0705], ["Ga", 0.0, 0.5, 0.1132], ["Ga", 0.1667, 0.8333, 0.1132], ["Ga", 0.0, 0.0, 0.1132], ["Ga", 0.1667, 0.3333, 0.1132], ["Ga", 0.3333, 0.6667, 0.1132], ["Ga", 0.3333, 0.1667, 0.1132], ["Ga", 0.5, 0.5, 0.1132], ["Ga", 0.6667, 0.8333, 0.1132], ["Ga", 0.5, 0.0, 0.1132], ["Ga", 0.6667, 0.3333, 0.1132], ["Ga", 0.8333, 0.6667, 0.1132], ["Ga", 0.8333, 0.1667, 0.1132], ["N", 0.1667, 0.6667, 0.1272], ["N", 0.3333, 1.0, 0.1272], ["N", 0.1667, 0.1667, 0.1272], ["N", 0.3333, 0.5, 0.1272], ["N", 0.5, 0.8333, 0.1272], ["N", 0.5, 0.3333, 0.1272], ["N", 0.6667, 0.6667, 0.1272], ["N", 0.8333, 1.0, 0.1272], ["N", 0.6667, 0.1667, 0.1272], ["N", 0.8333, 0.5, 0.1272], ["N", 0.0, 0.8333, 0.1272], ["N", 1.0, 0.3333, 0.1272], ["Ga", 0.1667, 0.6667, 0.1698], ["Ga", 0.3333, 1.0, 0.1698], ["Ga", 0.1667, 0.1667, 0.1698], ["Ga", 0.3333, 0.5, 0.1698], ["Ga", 0.5, 0.8333, 0.1698], ["Ga", 0.5, 0.3333, 0.1698], ["Ga", 0.6667, 0.6667, 0.1698], ["Ga", 0.8333, 1.0, 0.1698], ["Ga", 0.6667, 0.1667, 0.1698], ["Ga", 0.8333, 0.5, 0.1698], ["Ga", 0.0, 0.8333, 0.1698], ["Ga", 1.0, 0.3333, 0.1698], ["N", 0.0, 0.5, 0.1837], ["N", 0.1667, 0.8333, 0.1837], ["N", 0.0, 0.0, 0.1837], ["N", 0.1667, 0.3333, 0.1837], ["N", 0.3333, 0.6667, 0.1837], ["N", 0.3333, 0.1667, 0.1837], ["N", 0.5, 0.5, 0.1837], ["N", 0.6667, 0.8333, 0.1837], ["N", 0.5, 0.0, 0.1837], ["N", 0.6667, 0.3333, 0.1837], ["N", 0.8333, 0.6667, 0.1837], ["N", 0.8333, 0.1667, 0.1837], ["Ga", 0.0, 0.5, 0.2264], ["Ga", 0.1667, 0.8333, 0.2264], ["Ga", 0.0, 0.0, 0.2264], ["Ga", 0.1667, 0.3333, 0.2264], ["Ga", 0.3333, 0.6667, 0.2264], ["Ga", 0.3333, 0.1667, 0.2264], ["Ga", 0.5, 0.5, 0.2264], ["Ga", 0.6667, 0.8333, 0.2264], ["Ga", 0.5, 0.0, 0.2264], ["Ga", 0.6667, 0.3333, 0.2264], ["Ga", 0.8333, 0.6667, 0.2264], ["Ga", 0.8333, 0.1667, 0.2264], ["N", 0.1667, 0.6667, 0.2403], ["N", 0.3333, 1.0, 0.2403], ["N", 0.1667, 0.1667, 0.2403], ["N", 0.3333, 0.5, 0.2403], ["N", 0.5, 0.8333, 0.2403], ["N", 0.5, 0.3333, 0.2403], ["N", 0.6667, 0.6667, 0.2403], ["N", 0.8333, 1.0, 0.2403], ["N", 0.6667, 0.1667, 0.2403], ["N", 0.8333, 0.5, 0.2403], ["N", 0.0, 0.8333, 0.2403], ["N", 1.0, 0.3333, 0.2403], ["H", 0.3333, 1.0, 0.2626], ["H", 0.1667, 0.1667, 0.2626], ["H", 0.3333, 0.5, 0.2626], ["H", 0.5, 0.8333, 0.2626], ["H", 0.6667, 0.6667, 0.2626], ["H", 0.6667, 0.1667, 0.2626], ["H", 0.8333, 0.5, 0.2626], ["H", 0.0, 0.8333, 0.2626], ["H", 1.0, 0.3333, 0.2626], ["O", 0.8314, 0.5026, 0.6977], ["O", 0.3259, 0.148, 0.8515], ["O", 0.3463, 0.4872, 0.7009], ["Al", 0.0194, 0.6988, 0.842], ["O", 0.1367, 0.2335, 0.811], ["Sc", 0.1298, 0.0378, 0.8165], ["O", 0.519, 0.6697, 0.9122], ["O", 0.684, 0.3505, 0.6506], ["O", 0.0158, 0.8169, 0.7038], ["O", 0.4052, 0.4413, 0.8214], ["Sc", 0.1712, 0.4789, 0.6759], ["O", 0.3622, 0.7977, 0.9075], ["O", 0.8353, 0.3597, 0.9106], ["O", 0.8312, 0.1768, 0.9586], ["O", 0.6421, 0.632, 0.7061], ["Sc", 0.8291, 0.8177, 0.722], ["O", 0.019, 0.5319, 0.7462], ["O", 0.1711, 0.3336, 0.6511], ["O", 0.1612, 0.3361, 0.9581], ["O", 0.8439, 0.682, 0.959], ["O", 0.367, 0.2979, 0.7469], ["O", 0.276, 0.0455, 0.7219], ["O", 0.8322, 0.658, 0.6506], ["Sc", 0.5049, 0.1989, 0.7281], ["O", 0.6745, 0.8301, 0.9616], ["O", 0.496, 0.5596, 0.7587], ["O", 0.6358, 0.8171, 0.6525], ["Sc", 0.6591, 0.944, 0.8301], ["Sc", 0.3367, 0.3218, 0.6729], ["Sc", 0.7966, 0.7366, 0.797], ["Sc", 0.6897, 0.7667, 0.8767], ["Sc", 0.1654, 0.9959, 0.6786], ["O", 0.5137, 0.8084, 0.7181], ["Sc", 0.1271, 0.8802, 0.7486], ["O", 0.4861, 0.0889, 0.9036], ["Al", 0.3697, 0.6443, 0.8909], ["O", 0.8747, 0.7125, 0.7549], ["O", 0.6483, 0.9799, 0.9148], ["Sc", 0.8986, 0.0383, 0.7694], ["Sc", 0.1807, 0.6663, 0.9386], ["O", 0.1299, 0.6309, 0.8308], ["Sc", 0.7044, 0.2067, 0.7801], ["O", 0.4877, 0.9891, 0.9595], ["O", 0.643, 0.1698, 0.7012], ["Sc", 0.5036, 0.7417, 0.7598], ["Sc", 0.3385, 0.019, 0.9358], ["Sc", 0.993, 0.8507, 0.9361], ["Al", 0.5141, 0.9466, 0.8885], ["Sc", 0.4299, 0.6353, 0.8261], ["O", 0.0127, 0.009, 0.6529], ["Sc", 0.5074, 0.6936, 0.6811], ["O", 0.9358, 0.9366, 0.8021], ["O", 0.0306, 0.0002, 0.7449], ["O", 0.5453, 0.1411, 0.8072], ["Al", 0.1823, 0.0193, 0.8733], ["O", 0.324, 0.1662, 0.9583], ["O", 0.162, 0.1757, 0.6969], ["Al", 0.9862, 0.2554, 0.8151], ["O", 0.0148, 0.5085, 0.654], ["O", 0.9905, 0.2862, 0.8532], ["O", 0.8168, 0.1096, 0.8061], ["Al", 0.9475, 0.1256, 0.873], ["O", 0.6853, 0.3573, 0.8604], ["O", 0.1692, 0.9602, 0.9086], ["Al", 0.1925, 0.163, 0.7348], ["O", 0.9855, 0.994, 0.9597], ["O", 0.0263, 0.509, 0.9598], ["O", 0.1219, 0.2639, 0.7537], ["Al", 0.7909, 0.4693, 0.8875], ["Sc", 0.8092, 0.3143, 0.6771], ["Sc", 0.8407, 0.5264, 0.7413], ["O", 0.5053, 0.3563, 0.7008], ["O", 0.2298, 0.7875, 0.7677], ["Sc", 0.3101, 0.3894, 0.7821], ["O", 0.3277, 0.6471, 0.6548], ["Sc", 0.1307, 0.5957, 0.7869], ["O", 0.1659, 0.8332, 0.9577], ["O", 0.8958, 0.6575, 0.8151], ["O", 0.8259, 0.9902, 0.705], ["Sc", 0.6678, 0.6333, 0.9351], ["O", 0.8288, 0.8415, 0.9128], ["O", 0.726, 0.8544, 0.7594], ["O", 0.2977, 0.5686, 0.7873], ["O", 0.9944, 0.3286, 0.6988], ["O", 0.7973, 0.9693, 0.8629], ["O", 0.3257, 0.3408, 0.8972], ["Sc", 0.5308, 0.1858, 0.8503], ["O", 0.2364, 0.0137, 0.7847], ["Sc", 0.9684, 0.1339, 0.678], ["O", 0.6402, 0.2999, 0.9594], ["Sc", 0.2815, 0.3187, 0.8558], ["O", 0.9647, 0.5914, 0.8741], ["Sc", 0.0814, 0.4939, 0.8655], ["O", 0.3207, 0.1539, 0.652], ["O", 0.4949, 0.8374, 0.7994], ["Sc", 0.3265, 0.337, 0.9388], ["Sc", 0.6636, 0.0186, 0.7207], ["O", 0.4998, 0.4936, 0.6511], ["O", 0.9826, 0.3754, 0.7908], ["O", 0.1547, 0.836, 0.6526], ["O", 0.1109, 0.8817, 0.8476], ["Al", 0.4728, 0.4703, 0.7254], ["Sc", 0.9889, 0.6721, 0.6732], ["O", 0.6532, 0.735, 0.8284], ["Sc", 0.5093, 0.821, 0.9425], ["O", 0.6811, 0.3422, 0.754], ["Sc", 0.9989, 0.3382, 0.7437], ["O", 0.2878, 0.5299, 0.86], ["O", 0.9572, 0.17, 0.9094], ["Sc", 0.6712, 0.1912, 0.9317], ["O", 0.092, 0.1087, 0.8638], ["O", 0.5054, 0.7778, 0.8651], ["O", 0.7163, 0.5732, 0.8987], ["O", 0.3322, 0.6776, 0.9622], ["O", 0.8433, 0.18, 0.6519], ["O", 0.8176, 0.1581, 0.7495], ["Sc", 0.6667, 0.5031, 0.6741], ["O", 0.4993, 0.4913, 0.9596], ["Sc", 0.0003, 0.3449, 0.9334], ["Sc", 0.8313, 0.0066, 0.9354], ["Sc", 0.3963, 0.9614, 0.7868], ["O", 0.167, 0.5273, 0.9072], ["O", 0.5698, 0.0276, 0.8549], ["O", 0.5352, 0.052, 0.7535]]}, "definitions": "The barrier for holes is the channel's valence edge less the insulator's, and that for electrons is the insulator's conduction edge less the channel's. By our own rule, the glass's valence edge passes over one filled level for every 20 anions, which in oxides usually puts it 0.2 to 0.7 eV under the highest, and with nitrogen can put it further. Its conduction edge passes over up to as many empty levels that are spread over fewer than ten atoms.", "notes_on_the_results": {"known_limit": "Against 12 measured cases on GaN and SiC, ten of this method's conduction edges were within about 0.8 eV, as often high as low. MgO's was about 3 eV too low, and that of an oxide of Al and Ti 1.5 eV too high. So a change in the barrier for electrons between insulators was no better than predicting none. "}, "run_times": ["r²SCAN and HSE06 on the channel's crystal (4 atoms): 11 s on 16 vCPUs (Intel Xeon).", "melt, quench and vibrations of the glass with PET-MAD, 6 runs (110 atoms): 2,242 to 2,596 s each on 4 vCPUs (AMD EPYC).", "r²SCAN relaxation of the glass in the DFT code, 6 runs (110 atoms): 73 to 520 s each on 16 vCPUs (AMD EPYC, Intel Xeon).", "levels of the glass in the DFT code, once with HSE06 and twice with dielectric-dependent PBE0, 6 runs (110 atoms): 226 to 497 s each on 16 vCPUs (AMD EPYC, Intel Xeon).", "melt and quench of the insulator on the channel with PET-MAD, 10 runs (292 atoms): 612 to 1,667 s each on 16 vCPUs (AMD EPYC, Intel Xeon).", "r²SCAN relaxation of the stack in the DFT code, 10 runs (382 atoms): 312 to 623 s each on 16 vCPUs (AMD EPYC, Intel Xeon)."]}